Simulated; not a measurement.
{"film": "amorphous Al–Sn–Zn oxide (Al:Sn:Zn = 1:2:4)", "defect": "one added H", "series": "Added H atoms in amorphous Al–Sn–Zn oxide (Al:Sn:Zn = 1:2:4), from site to site", "method": "Plane-wave PAW DFT in our DFT code, at the one k-point (¼, ¼, ¼) and at the film's own fixed lattice. r²SCAN found the structures, with the middle of a smooth cutoff at 330 eV in the searches and then at 540 eV. HSE06, DD-PBE0 and HISS are single points at those structures, at 510 eV. DD-PBE0 has 1/ε∞ = 0.287 of exact exchange, by the film's calculated ε∞, and HISS is a double range-separated hybrid. An even number of electrons was relaxed without spin, and then tested for a lower magnetic state in r²SCAN, but in the hybrids only at saddles with a narrow gap. \"HSE06, relaxed\" is no single point, but has each structure converged again in HSE06. At each charge DFT relaxed starting structures about the site, and for a full shell that stayed there a learned potential proposed more. The lowest form at the site was taken, which needn't be the lowest in the cell. Where hops were searched, it then settled, step by step, into any lower minimum that it reaches with its electrons kept, either over less than 0.2 eV or, if that minimum is no hop away, by a way no higher than its lowest hop. Values are for the settled form unless they say otherwise. H was searched throughout one sphere, of radius 3.5 Å about an O, so its forms lie at different places. At +1 it's a hydroxyl. At −1 it was searched as H⁻ on metal, and separately as a hydroxyl beside two electrons that metals trap within 4.2 Å of the H, and a level takes the lower of those in each method unless it says otherwise. That second search mostly began by drawing two metals together as the O between them made way, or by making room for a lone pair on any Sn, Sb or Ge. It had no learned potential, hops or settling, so how fast its form arises is unknown, and charge 0 wasn't started from it. A hop moves an O or H by over 1.5 Å to another site, or changes what an H is bonded to. It keeps any trapped electrons at every minimum and saddle on its way, and in r²SCAN has a barrier back of at least 0.15 eV. Its barrier is r²SCAN's highest saddle over the start, with no zero-point energy or correction for images. Where it has several, those within 0.1 eV of that one were tested too, and some lower ones, as where its prefactor is large. Its rate adds the waiting time over any of them that lengthens the wait by a quarter or more in some method. An untested one may still be the slowest. A rate is along that one way, and counts no time in any minimum but the start. A hop's end may fall further. A single hop may be undone, so these aren't the activation energies of diffusion. Climbing-image nudged elastic bands (NEBs) ran towards the likeliest neighbouring minima. A saddle was sought at each hump, and any that converged was relaxed down both sides, until saddles, or NEBs with no hump, joined the two ends, or a few rounds had run. The lowest hops found are given, with each sort of end in turn. Rates are from harmonic transition-state theory with quantum modes and no thermal expansion, times Skodje and Truhlar's tunnelling factor for a parabolic barrier. A prefactor is one saddle's rate divided by exp(−barrier/kT), so it includes the zero-point energy, which the barrier leaves out. Every method's rate has r²SCAN's prefactor, in which any other mode within 15 cm⁻¹ of zero counts as 15. The modes are the whole cell's, at the lower cutoff. Structures and charges are r²SCAN's. A metal counts as bonded to O and to H within 2.35 and 2.2 Å for Al, 2.6 and 2.35 Å for Sn and 2.5 and 2.25 Å for Zn. A bond to O is broken or made if it passes that by 0.15 Å on both sides. Coordinates are in Å from the O, the vacant site, the H or the middle of two H.", "film's_making": "The film is modelled by 6 cubic and periodic cells of 165 atoms, with no surface and no hydrogen of their own. They're fully oxidised (Al at +3, Sn at +4, Zn at +2), so no cation dopes them, and they have no carriers. A learned potential cooled each from a melt, at 30 K/ps from 1,900 to 700 K, at no pressure. Its cations began mixed at random, and cells so small can't show whether they would separate. r²SCAN relaxed the cells to zero pressure, though a cube keeps a shear stress, mostly of 1 to 2 GPa, and aged them: it put a vacancy (neutral, and +2) or a proton at each O, or a hydride beside each metal atom, relaxed, undid that and relaxed again, and kept forms that were over 0.04 eV lower with no O–O or metal–metal bond. A wider search can still find lower ones. A sputtered or ALD film isn't made so, and its structure may differ.", "known_errors": "A random sample of defects was repeated, across some tens of amorphous oxides of In or Sn with various other cations. At the same structures, 55 r²SCAN barriers differed in VASP by 0.04 eV (root mean square; 5% of their mean). Against the RPA at the same structures, 227 barriers differed by 14% of their mean in r²SCAN, 8% in HSE06, 7% in DD-PBE0 and 18% in HISS (root mean squares). On average r²SCAN's were 7% lower, and HISS's 7% higher. The following tests are of the same methods in amorphous In–Ga–Zn oxides, and not in this film. At 34 sites r²SCAN's search was repeated with twice the effort and another seed. Of their 50 lowest barriers, 37 stayed within 0.05 eV. The rest moved by a median of 24%, and three several-fold, mostly as the defect began in another form. At the full cutoff and with opposite finite differences, 12 hops' r²SCAN prefactors moved by 0.08 of a decade (root mean square; 20%), but the harmonic approximation itself wasn't tested. Converged again in cells eight times as large, in r²SCAN at the lower cutoff, 61 barriers moved by 0.10 eV (root mean square; 12% of their mean), and most where the defect rearranges the film widely. Nine more had saddles whose filled level lay over r²SCAN's conduction edge or within 0.3 eV of it, and at least four of those ionised. Even with their electrons kept at the defect, the nine fell by 25% on average (17% in HSE06 at those structures), and two by over 75%. ", "lab_check": "Nothing that this method gives for defects in this film has been checked against measurements. Against six measured amorphous oxides with Sn or Mg, HSE06's gaps were on average 31% too narrow, and HISS's and DD-PBE0's 12 and 15% off (root mean squares). What follows is of the same method in oxides of In, Ga and Zn alone. We found no measurement of single hops in a film, or of H⁻'s, so only H⁺'s long-range diffusion was tested. For H⁺ in crystalline In₂O₃, HSE06's diffusivity at 450 °C was 6 times the measured one, within our bar of 30 times, but its activation energy was 44% (0.21 eV) too high, which misses our bar of 25%. In amorphous InGaZnO₄, HSE06's diffusivity (a geometric mean of eight cells) was off from four measured ones by a factor of 12 (from the logarithms' root mean square), within the bar of 30, being about 12 times too low at 100 °C and 19 times too high at 400. Its activation energy was 54% (0.44 eV) over the slope through those four, which misses the bar of 25%, and the other methods' were 46 to 68% over. The search was widened after the first comparison, in which HSE06 had a factor of 14 and 61%. The four are from one study, by way of a later paper's figure, of films rich in H whose ratio we took to be 1:1:1, and don't lie on one line: deuterium's slope up to 200 °C is 0.89 eV, and H's from 300 °C is 1.29. In crystalline ZnO, where we set no bar as measured slopes disagree, HSE06's diffusivity at 300 °C was about 85 times two measured ones, which traps may lower. Models of films' anneals and transistors' drift that were built on like calculations have missed their tests against measurements.", "cell": {"atoms": "Al10 Sn20 Zn40 O95", "side_Å": 12.65, "film's_density_g/cm³": 5.56}, "site": "cell 6, site 159, an O that was chosen at random, apart from its cell's others", "charges": [{"charge": "+1", "start": {"hydrogen_is": "a hydroxyl", "hydrogen": [{"nearest_O_Å": 1.007, "next_O_Å": 1.61, "between_those_O_Å": 2.62, "nearest_O's_metals": "Zn at 2.01 Å (4 O), Zn at 2.07 Å (4 O), Sn at 2.21 Å (6 O)", "Bader_charge_e": 0.61}]}, "search": "29 relaxations at neighbouring places, 36 NEBs and 41 saddles", "hops": [{"hop": "the proton moves to another O", "saddles_on_the_way": 3, "H_moves_Å": [2.09], "film's_change": {"furthest_move": "Zn by 1.32 Å", "move_over_0.5_Å": "3 Zn and 1 O", "bonds_broken": "5 Zn–O", "bonds_made": "1 Sn–O and 4 Zn–O"}, "saddle": {"its_unstable_mode_moves_most": "H", "hydrogen": [{"nearest_O_Å": 1.107, "next_O_Å": 1.36, "between_those_O_Å": 2.45, "nearest_O's_metals": "Zn at 2.00 Å (4 O), Zn at 2.01 Å (4 O), Sn at 2.18 Å (5 O)", "Bader_charge_e": 0.64}], "atoms_within_3.5_Å_of_the_moving_H_xyz": "H 0.00 0.00 0.00; O 0.61 0.77 0.50; O -0.59 -1.16 -0.39; Zn 2.25 0.14 -0.50; Zn -0.09 0.41 2.34; O -2.34 1.04 0.49; Sn -2.40 -0.29 -1.10; O 1.44 0.30 -2.34; Zn -1.41 -2.17 1.07; O -1.57 1.34 -2.11; Zn -1.70 2.53 -0.52; Zn -0.41 -2.53 -1.86; O -1.45 -0.93 2.70; Sn 1.36 2.80 0.78; Zn -0.12 0.99 -3.28", "imaginary_wavenumber_cm⁻¹": 340}, "end": {"hydrogen_is": "a hydroxyl", "hydrogen": [{"nearest_O_Å": 0.989, "next_O_Å": 1.71, "between_those_O_Å": 2.68, "nearest_O's_metals": "Zn at 2.00 Å (4 O), Zn at 2.06 Å (4 O), Sn at 2.21 Å (6 O)", "Bader_charge_e": 0.63}]}, "end_over_the_start_eV": {"r²SCAN": 0.28, "HSE06": 0.31, "DD-PBE0": 0.33, "HISS": 0.37, "HSE06, relaxed": 0.32}, "barrier_eV": {"r²SCAN": 0.58, "HSE06": 0.65, "DD-PBE0": 0.68, "HISS": 0.75, "HSE06, relaxed": 0.65}, "barrier's_range_across_methods": {"eV": 0.17, "percent_of_their_mean": 26}, "repeats": [{"method": "Exact exchange with RPA correlation in our DFT code, on r²SCAN's orbitals, with a screening cutoff of 200 eV and at the same k-point and structures. The program warns of so coarse a mesh, but in one InGaZnO₄ cell a 2×2×2 one moved a level and two barriers by under 0.01 eV (about 1% of a barrier).", "barrier_eV": 0.68}], "zero-point_change_eV": -0.12, "other_saddles_that_slow_it": [{"over_r²SCAN's_highest_eV": {"r²SCAN": -0.05, "HSE06": -0.1, "DD-PBE0": -0.12, "HISS": -0.15}, "imaginary_wavenumber_cm⁻¹": 92, "zero-point_change_eV": -0.05, "prefactor_THz": {"100 °C": 58.0, "250 °C": 41.0, "400 °C": 33.0}}, {"over_r²SCAN's_highest_eV": {"r²SCAN": -0.08, "HSE06": -0.12, "DD-PBE0": -0.13, "HISS": -0.15}, "imaginary_wavenumber_cm⁻¹": 67, "zero-point_change_eV": -0.04, "prefactor_THz": {"100 °C": 14.0, "250 °C": 10.0, "400 °C": 8.6}}], "rates": {"100 °C": {"prefactor_THz": 660.0, "log10_of_the_rate_per_second": {"r²SCAN": 6.1, "HSE06": 5.7, "DD-PBE0": 5.4, "HISS": 4.5, "HSE06, relaxed": 5.6}, "range_in_decades": 1.6, "H's_rate_over_D's": 1.6}, "250 °C": {"prefactor_THz": 280.0, "log10_of_the_rate_per_second": {"r²SCAN": 7.9, "HSE06": 7.7, "DD-PBE0": 7.5, "HISS": 6.8, "HSE06, relaxed": 7.6}, "range_in_decades": 1.1, "H's_rate_over_D's": 1.4}, "400 °C": {"prefactor_THz": 180.0, "log10_of_the_rate_per_second": {"r²SCAN": 9.0, "HSE06": 8.8, "DD-PBE0": 8.6, "HISS": 8.1, "HSE06, relaxed": 8.7}, "range_in_decades": 0.8, "H's_rate_over_D's": 1.3}}, "notes": ["Its rates, and H's over D's (in r²SCAN), count the other saddles given too, while the barrier and the prefactor beside them are those of r²SCAN's highest alone. A height over it is from single points at both saddles, as the search left them, with spin tested only at a narrow gap. Relaxed HSE06 takes HSE06's."]}, {"hop": "the proton moves to another O", "saddles_on_the_way": 2, "at_the_highest": "H turns on its O", "H_moves_Å": [4.03], "film's_change": {"furthest_move": "O by 0.44 Å"}, "saddle": {"its_unstable_mode_moves_most": "H", "hydrogen": [{"nearest_O_Å": 0.967, "next_O_Å": 2.49, "between_those_O_Å": 2.87, "nearest_O's_metals": "Zn at 2.01 Å (4 O), Zn at 2.08 Å (4 O), Sn at 2.45 Å (6 O)", "Bader_charge_e": 0.54}], "atoms_within_3.5_Å_of_the_moving_H_xyz": "H 0.00 0.00 0.00; O 0.29 -0.78 -0.50; Zn 1.12 0.56 -1.87; Zn -1.52 1.05 1.30; Zn -0.64 -2.14 0.65; O -1.86 -0.88 1.41; O 0.23 1.80 1.75; O 2.17 1.64 -0.79; O -2.02 2.26 -0.32; Zn 2.44 -1.53 1.19; Zn 1.29 2.91 0.40; O -0.41 1.65 -2.77; Sn 0.13 -2.37 -2.35; O 3.16 -0.99 -0.50; O 1.09 -2.91 1.55; O 1.02 -0.75 -3.24", "imaginary_wavenumber_cm⁻¹": 414}, "end": {"hydrogen_is": "a hydroxyl", "hydrogen": [{"nearest_O_Å": 0.973, "next_O_Å": 2.31, "between_those_O_Å": 3.16, "nearest_O's_metals": "Zn at 1.98 Å (4 O), Sn at 2.10 Å (6 O), Zn at 2.29 Å (5 O)", "Bader_charge_e": 0.6}]}, "end_over_the_start_eV": {"r²SCAN": -0.13, "HSE06": -0.09, "DD-PBE0": -0.08, "HISS": -0.06, "HSE06, relaxed": -0.09}, "barrier_eV": {"r²SCAN": 0.62, "HSE06": 0.68, "DD-PBE0": 0.69, "HISS": 0.7, "HSE06, relaxed": 0.68}, "barrier's_range_across_methods": {"eV": 0.08, "percent_of_their_mean": 12}, "zero-point_change_eV": -0.06, "other_saddles_that_slow_it": [{"over_r²SCAN's_highest_eV": {"r²SCAN": -0.03, "HSE06": -0.06, "DD-PBE0": -0.04, "HISS": 0.03}, "imaginary_wavenumber_cm⁻¹": 1245, "zero-point_change_eV": -0.14, "prefactor_THz": {"100 °C": 2800.0, "250 °C": 600.0, "400 °C": 300.0}}], "rates": {"100 °C": {"prefactor_THz": 120.0, "log10_of_the_rate_per_second": {"r²SCAN": 5.6, "HSE06": 4.9, "DD-PBE0": 4.8, "HISS": 4.5, "HSE06, relaxed": 4.9}, "range_in_decades": 1.1, "H's_rate_over_D's": 1.5}, "250 °C": {"prefactor_THz": 110.0, "log10_of_the_rate_per_second": {"r²SCAN": 8.0, "HSE06": 7.4, "DD-PBE0": 7.3, "HISS": 7.1, "HSE06, relaxed": 7.5}, "range_in_decades": 0.9, "H's_rate_over_D's": 1.5}, "400 °C": {"prefactor_THz": 100.0, "log10_of_the_rate_per_second": {"r²SCAN": 9.3, "HSE06": 8.9, "DD-PBE0": 8.8, "HISS": 8.6, "HSE06, relaxed": 8.9}, "range_in_decades": 0.7, "H's_rate_over_D's": 1.5}}, "notes": ["Its rates, and H's over D's (in r²SCAN), count the other saddle given too, while the barrier and the prefactor beside them are those of r²SCAN's highest alone. A height over it is from single points at both saddles, as the search left them, with spin tested only at a narrow gap. Relaxed HSE06 takes HSE06's."]}, {"hop": "the proton moves to another O", "saddles_on_the_way": 1, "H_moves_Å": [1.88], "film's_change": {"furthest_move": "O by 0.60 Å", "move_over_0.5_Å": "1 O", "bonds_broken": "1 Zn–O"}, "saddle": {"its_unstable_mode_moves_most": "H", "hydrogen": [{"nearest_O_Å": 1.183, "next_O_Å": 1.29, "between_those_O_Å": 2.48, "nearest_O's_metals": "Zn at 1.99 Å (4 O), Zn at 2.01 Å (4 O), Sn at 2.08 Å (5 O)", "Bader_charge_e": 0.61}], "atoms_within_3.5_Å_of_the_moving_H_xyz": "H 0.00 0.00 0.00; O 0.70 -0.12 0.94; O -0.76 0.10 -1.04; Zn -1.62 1.53 0.16; Zn 1.47 -1.69 -0.02; O -0.36 -2.48 0.17; O -2.29 -0.02 1.05; Sn -2.07 -1.43 -0.49; O 1.81 -0.79 -1.80; O -0.19 2.50 0.94; Sn 1.64 1.70 1.27; Zn 0.20 -0.12 -2.70; Zn 0.14 -0.70 2.79", "imaginary_wavenumber_cm⁻¹": 840}, "end": {"hydrogen_is": "a hydroxyl", "hydrogen": [{"nearest_O_Å": 0.987, "next_O_Å": 1.87, "between_those_O_Å": 2.83, "nearest_O's_metals": "Zn at 1.97 Å (4 O), Sn at 2.17 Å (6 O), Zn at 2.18 Å (4 O)", "Bader_charge_e": 0.6}]}, "end_over_the_start_eV": {"r²SCAN": 0.6, "HSE06": 0.65, "DD-PBE0": 0.66, "HISS": 0.68, "HSE06, relaxed": 0.64}, "barrier_eV": {"r²SCAN": 0.89, "HSE06": 0.97, "DD-PBE0": 1.01, "HISS": 1.09, "HSE06, relaxed": 0.97}, "barrier's_range_across_methods": {"eV": 0.21, "percent_of_their_mean": 21}, "zero-point_change_eV": -0.15, "rates": {"100 °C": {"prefactor_THz": 5900.0, "log10_of_the_rate_per_second": {"r²SCAN": 3.8, "HSE06": 2.6, "DD-PBE0": 2.2, "HISS": 1.0, "HSE06, relaxed": 2.7}, "range_in_decades": 2.8, "H's_rate_over_D's": 3.8}, "250 °C": {"prefactor_THz": 1700.0, "log10_of_the_rate_per_second": {"r²SCAN": 6.7, "HSE06": 5.9, "DD-PBE0": 5.5, "HISS": 4.7, "HSE06, relaxed": 5.9}, "range_in_decades": 2.0, "H's_rate_over_D's": 2.6}, "400 °C": {"prefactor_THz": 970.0, "log10_of_the_rate_per_second": {"r²SCAN": 8.3, "HSE06": 7.7, "DD-PBE0": 7.4, "HISS": 6.8, "HSE06, relaxed": 7.7}, "range_in_decades": 1.6, "H's_rate_over_D's": 2.1}}}], "notes": ["It also shifts to and from a neighbouring place, over less than 0.2 eV and with too low a barrier back to count as a hop.", "The search also has a saddle that r²SCAN converged from a structure to which HSE06 had carried a higher one."]}, {"charge": "−1", "start": {"hydrogen_is": "H on metal", "hydrogen": [{"nearest_O_Å": 2.579, "its_metals": "Zn at 1.66 Å (3 O), Zn at 1.73 Å (3 O)", "Bader_charge_e": -0.46}]}, "search": "81 relaxations at neighbouring places, 37 NEBs and 44 saddles", "hops": [{"hop": "H moves among the metals", "saddles_on_the_way": 1, "H_moves_Å": [1.83], "film's_change": {"furthest_move": "O by 1.91 Å", "move_over_0.5_Å": "4 O and 2 Zn", "bonds_broken": "2 Sn–O and 3 Zn–O", "bonds_made": "1 Al–O, 1 Sn–O and 2 Zn–O"}, "saddle": {"its_unstable_mode_moves_most": "O", "hydrogen": [{"nearest_O_Å": 2.662, "its_metals": "Zn at 1.61 Å (3 O), Zn at 1.77 Å (4 O)", "Bader_charge_e": -0.43}], "moving_O's_metals": "Zn at 1.97 Å (3 O), Zn at 1.97 Å (4 O), Sn at 2.54 Å (6 O)", "atoms_within_3.5_Å_of_the_moving_O_xyz": "O 0.00 0.00 0.00; Zn 0.32 -1.10 1.59; Zn 1.72 0.93 -0.24; Sn 1.11 -2.05 -1.01; Sn -1.34 2.11 -0.74; Zn 0.17 0.23 -2.65; O 1.98 -0.37 -1.77; O 0.64 2.11 -1.56; H 1.72 -0.54 2.17; O -1.77 0.82 -2.20; O 0.23 -2.90 0.65; O -0.37 -1.85 -2.38; O -0.97 -0.42 2.84; Zn -0.39 1.43 2.69; O -0.91 2.72 1.17; Zn -2.24 -1.67 -1.91; Zn -2.71 -0.62 1.96; O -3.20 -1.33 0.25", "imaginary_wavenumber_cm⁻¹": 156}, "end": {"hydrogen_is": "H on metal", "hydrogen": [{"nearest_O_Å": 2.614, "its_metals": "Zn at 1.63 Å (3 O), Zn at 1.75 Å (4 O)", "Bader_charge_e": -0.43}]}, "end_over_the_start_eV": {"r²SCAN": 0.62, "HSE06": 0.79, "DD-PBE0": 0.87, "HISS": 1.09, "HSE06, relaxed": 0.77}, "barrier_eV": {"r²SCAN": 0.87, "HSE06": 1.06, "DD-PBE0": 1.15, "HISS": 1.4, "HSE06, relaxed": 1.05}, "barrier's_range_across_methods": {"eV": 0.54, "percent_of_their_mean": 48}, "repeats": [{"method": "Exact exchange with RPA correlation in our DFT code, on r²SCAN's orbitals, with a screening cutoff of 200 eV and at the same k-point and structures. The program warns of so coarse a mesh, but in one InGaZnO₄ cell a 2×2×2 one moved a level and two barriers by under 0.01 eV (about 1% of a barrier).", "barrier_eV": 1.04}], "zero-point_change_eV": -0.12, "rates": {"100 °C": {"prefactor_THz": 1300.0, "log10_of_the_rate_per_second": {"r²SCAN": 3.4, "HSE06": 0.7, "DD-PBE0": -0.5, "HISS": -3.8, "HSE06, relaxed": 0.9}, "range_in_decades": 7.2, "H's_rate_over_D's": 1.0}, "250 °C": {"prefactor_THz": 780.0, "log10_of_the_rate_per_second": {"r²SCAN": 6.5, "HSE06": 4.6, "DD-PBE0": 3.8, "HISS": 1.4, "HSE06, relaxed": 4.7}, "range_in_decades": 5.2, "H's_rate_over_D's": 1.0}, "400 °C": {"prefactor_THz": 630.0, "log10_of_the_rate_per_second": {"r²SCAN": 8.3, "HSE06": 6.8, "DD-PBE0": 6.2, "HISS": 4.3, "HSE06, relaxed": 6.9}, "range_in_decades": 4.0, "H's_rate_over_D's": 1.0}}}, {"hop": "from H on metal to a hydroxyl", "saddles_on_the_way": 1, "H_moves_Å": [3.0], "film's_change": {"furthest_move": "Zn by 0.52 Å", "move_over_0.5_Å": "1 Zn and 1 O", "bonds_broken": "1 Zn–O"}, "saddle": {"its_unstable_mode_moves_most": "H", "hydrogen": [{"nearest_O_Å": 1.494, "its_metals": "Zn at 1.82 Å (3 O), Zn at 1.83 Å (3 O)", "Bader_charge_e": -0.12}], "atoms_within_3.5_Å_of_the_moving_H_xyz": "H 0.00 0.00 0.00; O -1.38 0.58 0.06; Zn 1.60 0.67 -0.56; Zn 0.39 -1.32 1.21; Zn -0.65 1.41 1.88; O -0.95 -0.56 2.34; O 0.39 2.01 -1.82; Sn 0.90 -2.04 -1.61; O -0.73 -1.24 -2.35; O 1.82 -0.35 -2.28; O 0.04 -2.96 0.03; Zn -2.66 -0.41 1.26; Sn -1.71 2.17 -1.21; Zn -0.09 0.47 -3.14; O -1.27 3.08 0.64; O 2.79 2.02 0.04", "imaginary_wavenumber_cm⁻¹": 1150}, "end": {"hydrogen_is": "a hydroxyl", "hydrogen": [{"nearest_O_Å": 0.998, "next_O_Å": 1.66, "between_those_O_Å": 2.62, "nearest_O's_metals": "Zn at 2.08 Å (5 O), Sn at 2.11 Å (6 O), Zn at 2.38 Å (3 O)", "Bader_charge_e": 0.62}], "trapped_electrons": {"of_the_highest_filled_level": "Zn with 3 O has 23% (and gains 0.69 e), Zn with 3 O has 16% (and gains 0.34 e)", "closest_of_those_metals": "Zn–Zn at 2.47 Å, against 3.78 in the perfect film"}}, "end_over_the_start_eV": {"r²SCAN": -0.62, "HSE06": -0.62, "DD-PBE0": -0.57, "HISS": -0.45, "HSE06, relaxed": -0.62}, "barrier_eV": {"r²SCAN": 1.1, "HSE06": 1.19, "DD-PBE0": 1.25, "HISS": 1.46, "HSE06, relaxed": 1.19}, "barrier's_range_across_methods": {"eV": 0.36, "percent_of_their_mean": 29}, "zero-point_change_eV": -0.11, "rates": {"100 °C": {"prefactor_THz": 740.0, "log10_of_the_rate_per_second": {"r²SCAN": 0.0, "HSE06": -1.2, "DD-PBE0": -2.1, "HISS": -4.8, "HSE06, relaxed": -1.1}, "range_in_decades": 4.9, "H's_rate_over_D's": 3.3}, "250 °C": {"prefactor_THz": 250.0, "log10_of_the_rate_per_second": {"r²SCAN": 3.8, "HSE06": 2.9, "DD-PBE0": 2.3, "HISS": 0.3, "HSE06, relaxed": 3.0}, "range_in_decades": 3.5, "H's_rate_over_D's": 2.1}, "400 °C": {"prefactor_THz": 160.0, "log10_of_the_rate_per_second": {"r²SCAN": 6.0, "HSE06": 5.3, "DD-PBE0": 4.8, "HISS": 3.3, "HSE06, relaxed": 5.3}, "range_in_decades": 2.7, "H's_rate_over_D's": 1.8}}}]}], "note_on_the_runs": "A run of rough relaxations has up to four, with the time of all and the steps of the longest.", "run_times": ["rough r²SCAN relaxations of a search, in our DFT code, 32 runs (166 atoms): 112 to 1,835 s each on 4 vCPUs (AMD EPYC, Intel Xeon).", "rough r²SCAN bands, with their saddles and descents, in our DFT code, 73 runs (166 atoms): 168 to 7,717 s each on 4 vCPUs (AMD EPYC, Intel Xeon).", "r²SCAN saddle search and single point, in our DFT code, 6 runs (166 atoms): 204 to 687 s each on 8 vCPUs (AMD EPYC, Intel Xeon).", "HSE06 saddle search and single point, in our DFT code, 6 runs (166 atoms): 25 to 57 s each on one H100.", "a rough r²SCAN saddle and its descents, in our DFT code (166 atoms): 479 s on 4 vCPUs (Intel Xeon).", "single points in HSE06, DD-PBE0, HISS, with the search for lower states, in our DFT code, 10 runs (166 atoms): 37 to 65 s each on one H100.", "r²SCAN relaxation and single point, in our DFT code, 5 runs (166 atoms): 173 to 642 s each on 8 vCPUs (AMD EPYC, Intel Xeon).", "HSE06 relaxation and single point, in our DFT code, 5 runs (166 atoms): 21 to 33 s each on one H100.", "the whole cell's rough r²SCAN force constants, by finite differences, in our DFT code, 10 runs (166 atoms): 166 to 229 s each on one H100.", "single point with r²SCAN, then the RPA, in our DFT code, 4 runs (166 atoms): 81 to 84 s each on one H100.", "single points in r²SCAN, HSE06, DD-PBE0, HISS, with the search for lower states, in our DFT code, 5 runs (166 atoms): 40 to 44 s each on one H100."]}